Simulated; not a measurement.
{"formula": "LiGeSe2", "space_group": "P-1", "property": "band gap under pressure", "method": {"name": "r²SCAN, from cells of slightly less and more volume with the shape and atoms relaxed, at 0 K", "program": "dft", "known_error": "In our tests of r²SCAN on nine mostly stiff crystals without moments, the gap's dE/d ln V was on average 1.0 eV from the measured one and its dE/dP 7 meV per GPa, though a soft crystal's error per GPa can be many times that."}, "notes": ["The remaining notes are on the crystal's structure and ground state.", "The gap in r²SCAN is typically 20 to 30% too narrow, by our tests."], "caution": "Some of these results are doubtful; see the notes after them.", "structure": {"cell": {"a": 6.873, "b": 8.739, "c": 10.722, "alpha": 74.21, "beta": 76.09, "gamma": 68.93}, "sites": [["Li", "1a", 0, 0, 0], ["Li", "1f", 0.5, 0, 0.5], ["Li", "2i", 0.0093, 0.3525, 0.6913], ["Li", "2i", 0.4697, 0.3136, 0.176], ["Ge", "2i", 0.0405, 0.0275, 0.2948], ["Ge", "2i", 0.0521, 0.742, 0.5962], ["Ge", "2i", 0.0674, 0.616, 0.947], ["Se", "2i", 0.231, 0.3289, 0.4197], ["Se", "2i", 0.2391, 0.1417, 0.0957], ["Se", "2i", 0.2438, 0.0181, 0.7482], ["Se", "2i", 0.2605, 0.6643, 0.0712], ["Se", "2i", 0.2735, 0.5305, 0.7441], ["Se", "2i", 0.2945, 0.7849, 0.3965]], "relaxed_in": "r²SCAN", "starting_structure": "a measured one from the Crystallography Open Database"}, "values": {"gap_slope_with_pressure_meV_per_GPa": 4.9, "gap_slope_with_log_volume_eV": -0.1, "least_direct_gap_slope_with_log_volume_eV": -0.08, "hydrostatic_bulk_modulus_GPa": 20.7}, "ground_state": {"method": "r²SCAN", "program": "dft", "energy_above_hull_meV_per_atom": 0, "band_gap_eV": 1.55, "magnetic_order": "none"}, "notes_on_the_results": {"notes": ["With 2% less and more volume (steps of 0.02 in ln V), and the shape and atoms relaxed, the pressure changes by +0.44 and −0.39 GPa, which is a bulk modulus of 20.7 GPa. Each 1% of volume changes a by 0.48%, b by 0.37% and c by 0.33%, and the angles too.", "The r²SCAN gap changes by +3 meV when squeezed and by −1 meV when stretched, so dE/d ln V is −0.10 eV and dE/dP is 4.9 meV per GPa. The two sides differ, so that slope is rough.", "The least direct gap changes by +2 meV when squeezed and by −1 meV when stretched, so its dE/d ln V is −0.08 eV and its dE/dP is 4.0 meV per GPa.", "A slope of under 1 eV in the volume is within the method's error, so even its sign is unsure."]}, "run_times": {"this_property": ["r²SCAN relaxation in a fixed cell, 11 runs (24 atoms, 90 k-points): from 49 s (5 steps) to 3.8 min (7 steps) on 16 vCPUs, summing to 29 min.", "r²SCAN single point with band energies, 3 runs (24 atoms, 18 k-points): from 10 s (bands at 37 k-points) to 29 s (bands at 41 k-points) on 16 vCPUs, summing to 51 s.", "Together these used 7.9 vCPU-hours."]}}